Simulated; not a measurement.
{"formula": "Bi2ZnB2O7", "space_group": "Pba2", "property": "the elastic constants, and the bulk, shear and Young's moduli, in a hybrid", "method": {"name": "small strains in a hybrid, starting from the crystal as relaxed in r²SCAN0", "program": "dft", "run_in": "r²SCAN0", "as_run": ["The DFT code strained the relaxed crystal in r²SCAN0. Its stresses are corrected for a coarse k-mesh by runs of r²SCAN."], "in_general": "The crystal is strained slightly along each independent direction, in the hybrid that relaxed it and its own magnetic order. Each cell's atoms are relaxed on a coarse k-mesh, and r²SCAN's change of stress on a fine one corrects for that, except in a magnetic or correlated insulator, or where a strain nearly closes r²SCAN's gap. The moduli are Hill's means at 0 K. The DFT code relaxes the crystal and each strained cell's atoms, and gives the stresses. Our own scripts combine them and fit the constants."}, "notes": ["The DFT code strained the relaxed crystal in r²SCAN0. Its stresses are corrected for a coarse k-mesh by runs of r²SCAN."], "structure": {"cell": {"a": 10.777, "b": 10.994, "c": 4.867}, "sites": [["Bi", "4c", 0.0163, 0.1885, 0.0011], ["Bi", "4c", 0.1811, 0.5347, 0], ["Zn", "4c", 0.2409, 0.2606, 0.5092], ["B", "4c", 0.0154, 0.6268, 0.4563], ["B", "4c", 0.1159, 0.9814, 0.4949], ["O", "2a", 0, 0, 0.6185], ["O", "2b", 0, 0.5, 0.37], ["O", "4c", 0.0222, 0.643, 0.7523], ["O", "4c", 0.0854, 0.2986, 0.3302], ["O", "4c", 0.1312, 0.6708, 0.314], ["O", "4c", 0.1358, 0.0274, 0.2424], ["O", "4c", 0.1978, 0.916, 0.6401], ["O", "4c", 0.1992, 0.1748, 0.8424]], "relaxed_in": "r²SCAN0", "starting_structure": "a measured one from the Crystallography Open Database"}, "values": {"bulk_modulus_in_GPa": 106, "shear_modulus_in_GPa": 53, "Young's_modulus_in_GPa": 136}, "notes_on_the_results": {"notes": ["Elastic constants in GPa (atoms relaxed under strains of about 1%, x along a and y in the plane of a and b): C₁₁ = 180, C₁₂ = 64.6, C₁₃ = 74.9, C₂₂ = 138, C₂₃ = 89.2, C₃₃ = 189, C₄₄ = 63.2, C₅₅ = 61.5, C₆₆ = 52.3.", "A polycrystal, by Hill's mean: bulk modulus 106 GPa, shear modulus 52.7 GPa, Young's modulus 136 GPa, Poisson's ratio 0.29.", "Held at the hybrid's lattice and not its own, and with its atoms relaxed, r²SCAN gives a bulk modulus of 112 GPa and a shear modulus of 50.1 GPa."]}, "run_times": {"this_calculation": ["r²SCAN relaxation in a fixed cell for the elastic constants, 7 runs (48 atoms, 32 k-points): from 74 s to 4.3 min (both of those: 8 steps) on 16 vCPUs, summing to 16 min.", "r²SCAN0 relaxation in a fixed cell for the elastic constants, 6 runs (48 atoms, 4 k-points): from 49 s (6 steps) to 2.0 min (7 steps) on 16 vCPUs, summing to 7.2 min.", "r²SCAN single point for the elastic constants, 6 runs (48 atoms, 4 k-points): 17 to 18 s each on 4 vCPUs (AMD EPYC), summing to 1.8 min.", "r²SCAN single point for the elastic constants, 6 runs (48 atoms, 32 k-points): 14 to 72 s each on 16 vCPUs, summing to 3.5 min.", "Together these used 7.2 vCPU-hours."]}}